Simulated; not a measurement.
{"material": "amorphous SiO₂/largely crystalline HfO₂ with an oxide layer of 75% Ti and 25% Lu", "family": "dipole layers between amorphous silica and largely crystalline hafnia", "design": {"dopant": "Ti", "codopant": "Lu", "share": 25}, "added_cations_1e14_per_cm2": {"Lu": 1.81, "Ti": 5.44}, "method": "Learned potentials made this structure. NEP89 quenched the two films, and PET-MAD relaxed them, and then, with every mass set to 25 u, melted the middle of the stack at 5000 K, held it at 3200 K for 4.5 ps, cooled it to 1400 K in 9 ps and then to 100 K, and relaxed it. r²SCAN at 500 eV (PAW, Γ point, dipole correction) then relaxed it for up to 12 steps, towards 0.12 eV/Å. Atoms tagged 0 stayed where the potentials put them, and those tagged 2 moved as one body. The undoped stacks' and crystalline oxides' values were calculated beforehand in the DFT code, with the same PAW files. A threshold shift is the vacuum step of a blank, which is the same stack with a layer of HfO₂, less this stack's.", "check_against_measurements": "This method missed its check: for six elements, differences between mean shifts were 0.32 V off, where 0.25 was allowed and predicting no change gives 0.44. That supports a large change's direction, and not its size. The other quantities are unchecked. No measured shift was compared for Lu. Measured with Ti alone, in other stacks: about +0.25 V for 1 nm of its oxide (Maeng et al., Applied Physics Letters 96, 082905, 2010).", "limits": "There is no silicon channel, gate metal or fixed charge, and the layer was put at the interface by hand. The potentials have no explicit long-range electrostatics. PET-MAD's energies favour large dipoles more than r²SCAN's do, so it probably exaggerates differences between layers. The slab's free faces can set its gap. The melt's height is fixed by an assumed volume for each oxide, which the added thickness mostly repeats.", "note": "This is one small glass. Its step scatters from glass to glass by 0.6 to 1.2 V, depending on the layer, so only the mean of many is a prediction. A state's shares are as the DFT code divides it among the atoms, and another division would give other shares.", "zero_of_the_shifts": "The blank only adds HfO₂ to HfO₂, which should shift nothing, yet its vacuum step lies 0.26 ± 0.05 V from that of the stack with no layer, for an unknown cause. So the zero of these shifts is unsure by about that much, and those from the blank were mostly more negative than the measured ones. This layer's mean shift is negative from the blank and positive from the stack with no layer, so the calculation doesn't show which way it moves a threshold.", "threshold_shift_of_all_cells_V": {"mean": -0.099, "standard_error": 0.064, "cells": 126, "mean_from_the_stack_with_no_layer": 0.167}, "r2SCAN": {"vacuum_step_hafnia_less_silica_eV": -0.53, "slab_gap_eV": 2.613, "highest_filled_state_shares": {"O": 0.94, "Si": 0.0, "Hf": 0.05, "Ti": 0.0, "Lu": 0.0}, "lowest_empty_state_shares": {"O": 0.19, "Si": 0.0, "Hf": 0.03, "Ti": 0.78, "Lu": 0.0}, "threshold_shift_V": -1.077, "largest_force_left_eV_per_angstrom": 0.087, "dopants": {"Lu": {"effective_coordination_number": 6.07, "oxygen_bond_angstrom": 2.262, "share_of_its_oxygens_on_Si": 0.42, "share_of_its_oxygens_on_Hf": 0.5}, "Ti": {"effective_coordination_number": 4.49, "oxygen_bond_angstrom": 1.88, "share_of_its_oxygens_on_Si": 0.35, "share_of_its_oxygens_on_Hf": 0.61}}, "Si_O_Si_bridges": 42, "oxygens_on_one_Si": 12, "O_O_bonds": 0}, "structure_from_the_learned_potentials": {"cell_angstrom": [10.5, 10.5, 29.0], "elements": "O O O Si O Si O Si O O O Si Si O Si O Si O O Si O O O Si Si O O O Si Si O Si O Si O Si O Si O Si O O Si O Si O O O O Si O O O O O O O O O O Si O Si O Si O O O O O Si O Hf Hf O Hf O O O O O O Hf O Hf Hf O Hf O Hf O O O O O Hf Hf Hf O O Hf O Hf O O O O Hf Hf O O O Hf O O O Hf O O Hf O O O Hf O O O O O O Hf O Hf O O O Hf O O Hf O O Hf O O O Ti O O O Ti O Ti Ti O Ti Lu Lu O Ti O O O O O O O", "tags": "11101001101000111110100100000011100101010110010010110101001111001000111022211212212212111122111211121212112121212212112221222121211121221212122111111111111111111111111", "positions_angstrom": [[2.871, 5.561, 10.031], [7.524, 10.245, 11.526], [4.614, 0.678, 10.068], [3.048, 6.274, 8.608], [6.057, 6.049, 10.108], [3.704, 4.766, 6.142], [3.866, 1.414, 7.653], [3.414, 1.952, 14.031], [2.515, 8.853, 12.658], [5.513, 8.206, 5.528], [7.154, 5.49, 12.454], [8.765, 9.824, 6.46], [5.03, 0.634, 8.47], [2.208, 0.648, 5.704], [1.235, 9.596, 12.06], [3.615, 8.4, 14.853], [5.668, 7.323, 9.187], [7.35, 8.196, 12.788], [8.409, 1.681, 10.031], [8.962, 6.721, 6.652], [4.578, 3.357, 10.556], [8.94, 5.704, 7.931], [10.147, 10.12, 5.616], [3.117, 4.045, 10.573], [7.987, 1.631, 8.447], [7.657, 6.452, 5.681], [0.04, 3.918, 9.089], [5.44, 9.821, 7.578], [5.764, 9.775, 5.971], [8.961, 4.293, 8.728], [1.874, 2.572, 14.137], [6.464, 8.987, 11.711], [0.319, 1.149, 9.387], [3.611, 1.467, 6.053], [2.461, 5.691, 5.54], [3.99, 8.52, 13.209], [8.666, 0.412, 7.65], [7.765, 1.37, 11.471], [1.766, 6.825, 7.786], [0.658, 10.038, 9.266], [6.324, 6.992, 7.725], [8.151, 4.492, 10.125], [4.817, 1.88, 11.19], [6.371, 1.542, 8.52], [6.106, 6.777, 6.12], [10.351, 8.583, 12.117], [8.414, 3.063, 7.798], [5.112, 5.533, 5.717], [1.688, 9.864, 10.52], [1.471, 6.856, 6.177], [6.094, 8.566, 10.171], [10.155, 8.746, 9.6], [4.819, 0.511, 5.376], [2.651, 4.217, 12.097], [8.879, 8.308, 7.057], [3.893, 1.627, 12.517], [3.632, 4.993, 7.763], [3.628, 3.132, 5.73], [5.083, 9.466, 12.48], [0.32, 2.932, 11.533], [9.956, 7.609, 10.789], [5.698, 4.77, 17.327], [1.202, 9.896, 6.123], [1.726, 8.403, 5.643], [7.454, 5.752, 10.899], [1.096, 9.805, 7.727], [4.09, 7.516, 8.806], [7.354, 10.024, 5.644], [6.337, 2.017, 11.721], [2.245, 2.92, 9.783], [0.661, 2.658, 9.958], [10.402, 6.494, 5.91], [4.113, 9.375, 23.19], [9.37, 9.37, 23.202], [5.26, 0.622, 23.624], [1.585, 9.552, 18.836], [10.227, 1.472, 15.164], [0.334, 2.37, 21.806], [9.408, 7.718, 19.925], [5.585, 5.874, 21.805], [5.256, 4.124, 23.619], [4.85, 5.35, 14.857], [4.109, 5.871, 23.189], [8.116, 2.37, 21.619], [3.689, 9.678, 16.512], [1.451, 0.622, 22.088], [1.642, 7.831, 19.926], [0.918, 4.983, 12.532], [1.388, 0.801, 19.932], [1.55, 1.782, 16.141], [0.336, 9.372, 21.807], [8.111, 5.873, 21.618], [3.709, 10.151, 18.627], [1.511, 3.73, 19.962], [6.542, 4.22, 20.039], [1.446, 7.62, 22.084], [7.156, 2.327, 19.412], [5.35, 9.158, 19.215], [6.736, 7.72, 19.933], [2.82, 0.626, 23.563], [3.396, 2.938, 19.35], [0.013, 7.616, 23.617], [5.776, 5.894, 19.23], [5.255, 7.622, 23.621], [2.952, 2.895, 17.299], [3.877, 4.847, 19.114], [8.074, 0.622, 23.581], [9.473, 5.817, 19.551], [4.11, 2.371, 23.192], [2.463, 8.11, 17.437], [2.859, 5.868, 21.601], [0.205, 2.219, 17.581], [1.447, 4.12, 22.085], [2.864, 9.383, 21.602], [7.882, 5.783, 18.183], [5.591, 9.375, 21.81], [0.021, 2.402, 19.538], [8.898, 1.078, 19.311], [2.816, 4.123, 23.558], [9.368, 2.367, 23.202], [0.331, 5.869, 21.802], [0.586, 5.807, 18.484], [8.07, 7.622, 23.575], [6.701, 4.122, 22.101], [0.013, 4.119, 23.62], [7.407, 9.639, 17.895], [2.863, 2.37, 21.601], [8.727, 1.498, 12.766], [2.817, 7.624, 23.553], [6.599, 0.331, 20.018], [8.557, 9.415, 19.542], [9.113, 3.78, 19.666], [9.365, 5.868, 23.201], [1.838, 6.068, 13.95], [8.07, 4.121, 23.575], [8.12, 9.38, 21.619], [2.467, 6.505, 18.645], [0.017, 0.619, 23.622], [4.326, 7.322, 19.449], [6.705, 0.623, 22.105], [5.509, 10.334, 15.724], [5.59, 2.372, 21.811], [6.7, 7.623, 22.102], [3.014, 5.567, 16.481], [0.354, 6.307, 11.133], [6.672, 7.532, 15.187], [6.442, 6.164, 14.077], [8.448, 7.054, 10.642], [8.328, 9.893, 15.389], [10.161, 3.964, 13.729], [10.458, 2.235, 13.437], [5.172, 2.267, 18.976], [6.707, 9.132, 16.164], [4.193, 4.158, 16.346], [5.258, 8.446, 17.331], [7.475, 4.495, 16.898], [9.07, 0.746, 16.992], [8.879, 9.798, 13.373], [1.806, 0.036, 16.964], [3.339, 6.462, 14.792], [10.155, 9.695, 18.254], [0.57, 0.282, 12.896], [3.133, 0.67, 15.004], [7.695, 2.687, 17.414], [4.488, 6.982, 13.121], [7.465, 4.973, 15.193], [4.323, 2.943, 14.945]]}, "structure_after_r2SCAN": {"cell_angstrom": [10.5, 10.5, 29.0], "elements": "O O O Si O Si O Si O O O Si Si O Si O Si O O Si O O O Si Si O O O Si Si O Si O Si O Si O Si O Si O O Si O Si O O O O Si O O O O O O O O O O Si O Si O Si O O O O O Si O Hf Hf O Hf O O O O O O Hf O Hf Hf O Hf O Hf O O O O O Hf Hf Hf O O Hf O Hf O O O O Hf Hf O O O Hf O O O Hf O O Hf O O O Hf O O O O O O Hf O Hf O O O Hf O O Hf O O Hf O O O Ti O O O Ti O Ti Ti O Ti Lu Lu O Ti O O O O O O O", "tags": "11101001101000111110100100000011100101010110010010110101001111001000111022211212212212111122111211121212112121212212112221222121211121221212122111111111111111111111111", "positions_angstrom": [[2.84, 5.561, 10.022], [7.403, 10.322, 11.425], [4.62, 0.673, 10.054], [3.048, 6.274, 8.608], [6.005, 6.031, 10.082], [3.704, 4.766, 6.142], [3.866, 1.414, 7.653], [3.405, 1.754, 13.956], [2.51, 8.638, 12.515], [5.513, 8.206, 5.528], [7.118, 5.429, 12.377], [8.765, 9.824, 6.46], [5.03, 0.634, 8.47], [2.208, 0.648, 5.704], [1.281, 9.484, 11.954], [3.579, 8.161, 14.701], [5.663, 7.319, 9.17], [7.498, 8.261, 12.642], [8.43, 1.711, 10.012], [8.962, 6.721, 6.652], [4.545, 3.375, 10.52], [8.94, 5.704, 7.931], [10.147, 10.12, 5.616], [3.08, 4.042, 10.552], [7.987, 1.631, 8.447], [7.657, 6.452, 5.681], [0.04, 3.918, 9.089], [5.44, 9.821, 7.578], [5.764, 9.775, 5.971], [8.961, 4.293, 8.728], [1.883, 2.425, 14.081], [6.49, 8.974, 11.64], [0.318, 1.117, 9.388], [3.611, 1.467, 6.053], [2.461, 5.691, 5.54], [3.969, 8.244, 13.072], [8.666, 0.412, 7.65], [7.722, 1.411, 11.425], [1.766, 6.825, 7.786], [0.638, 10.008, 9.248], [6.324, 6.992, 7.725], [8.113, 4.459, 10.094], [4.812, 1.9, 11.145], [6.371, 1.542, 8.52], [6.106, 6.777, 6.12], [10.372, 8.515, 12.035], [8.414, 3.063, 7.798], [5.112, 5.533, 5.717], [1.73, 9.753, 10.415], [1.471, 6.856, 6.177], [6.144, 8.567, 10.09], [10.099, 8.74, 9.56], [4.819, 0.511, 5.376], [2.583, 4.186, 12.069], [8.879, 8.308, 7.057], [3.881, 1.548, 12.429], [3.632, 4.993, 7.763], [3.628, 3.132, 5.73], [5.066, 9.234, 12.418], [0.296, 2.9, 11.484], [9.913, 7.564, 10.724], [5.652, 4.494, 17.133], [1.202, 9.896, 6.123], [1.726, 8.403, 5.643], [7.415, 5.726, 10.837], [1.096, 9.805, 7.727], [4.09, 7.516, 8.806], [7.354, 10.024, 5.644], [6.324, 2.118, 11.676], [2.235, 2.909, 9.742], [0.655, 2.633, 9.918], [10.402, 6.494, 5.91], [4.021, 9.051, 22.901], [9.278, 9.046, 22.913], [5.168, 0.298, 23.335], [1.488, 9.219, 18.581], [10.15, 1.19, 14.932], [0.242, 2.046, 21.517], [9.342, 7.394, 19.687], [5.494, 5.55, 21.516], [5.164, 3.8, 23.33], [4.64, 5.054, 14.762], [4.017, 5.547, 22.9], [8.024, 2.046, 21.33], [3.63, 9.439, 16.317], [1.359, 0.298, 21.799], [1.543, 7.5, 19.661], [0.838, 4.932, 12.477], [1.317, 0.5, 19.65], [1.453, 1.472, 15.958], [0.245, 9.047, 21.518], [8.019, 5.549, 21.33], [3.605, 9.867, 18.419], [1.411, 3.427, 19.69], [6.454, 3.874, 19.761], [1.354, 7.296, 21.795], [7.04, 1.989, 19.134], [5.217, 8.843, 19.014], [6.662, 7.423, 19.649], [2.728, 0.302, 23.274], [3.285, 2.556, 19.129], [-0.079, 7.292, 23.328], [5.706, 5.57, 18.995], [5.164, 7.298, 23.332], [2.808, 2.566, 17.11], [3.793, 4.473, 18.826], [7.982, 0.298, 23.292], [9.403, 5.503, 19.29], [4.019, 2.047, 22.903], [2.405, 7.793, 17.196], [2.767, 5.544, 21.312], [0.083, 1.911, 17.346], [1.355, 3.796, 21.796], [2.773, 9.058, 21.313], [7.806, 5.504, 17.94], [5.499, 9.051, 21.522], [-0.098, 2.089, 19.294], [8.805, 0.745, 19.088], [2.724, 3.799, 23.269], [9.276, 2.043, 22.913], [0.239, 5.545, 21.513], [0.489, 5.492, 18.199], [7.979, 7.298, 23.286], [6.609, 3.798, 21.812], [-0.079, 3.795, 23.331], [7.369, 9.355, 17.605], [2.772, 2.045, 21.312], [8.717, 1.488, 12.688], [2.725, 7.3, 23.264], [6.465, 0.011, 19.728], [8.461, 9.061, 19.262], [9.012, 3.475, 19.369], [9.273, 5.544, 22.912], [1.703, 6.008, 13.915], [7.978, 3.797, 23.286], [8.028, 9.055, 21.33], [2.378, 6.153, 18.406], [-0.075, 0.295, 23.333], [4.245, 6.98, 19.184], [6.614, 0.299, 21.816], [5.444, 10.092, 15.49], [5.498, 2.048, 21.522], [6.609, 7.299, 21.813], [2.88, 5.257, 16.39], [0.282, 6.238, 11.051], [6.521, 7.243, 14.942], [6.231, 5.816, 13.972], [8.409, 7.011, 10.55], [8.24, 9.649, 15.183], [10.176, 3.854, 13.715], [10.459, 2.143, 13.321], [5.074, 1.976, 18.642], [6.628, 8.875, 15.907], [4.096, 3.843, 16.282], [5.188, 8.211, 17.107], [7.424, 4.169, 16.698], [8.967, 0.446, 16.774], [8.921, 9.79, 13.239], [1.712, -0.292, 16.728], [3.211, 6.259, 14.788], [10.068, 9.37, 18.005], [0.652, 0.231, 12.717], [3.07, 0.415, 14.815], [7.599, 2.345, 17.166], [4.424, 6.697, 12.998], [7.319, 4.622, 15.007], [4.377, 2.631, 14.915]]}, "run_times": ["melt and quench of 2 cells with the learned potential PET-MAD, 64 runs (167 atoms): 2,076 to 5,847 s each on 4 vCPUs (AMD EPYC, Intel Xeon).", "r²SCAN relaxation, 128 runs (167 atoms): 122 to 1,165 s each on 16 vCPUs (AMD EPYC, Intel Xeon).", "HSE06 single point, 4 runs (167 atoms): 754 to 1,381 s each on 16 vCPUs (Intel Xeon)."]}